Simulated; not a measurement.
{"subject": "A step of wet etching: the Zr–O bond of Zr(OSiH₃)₂(OH)–OSiH₃, attacked in water by F⁻, with 3 further water molecules", "context": "The cluster is a free molecule that stands for one site of a silicate of Zr, with no lattice to hold it. A metal starts with at most four neighbours here, fewer than it has in many solids, and so may react far more easily than its film. Its levels include its uptake of water, which is taken to be fast, so they aren't like for like with a nonmetal's. It can take up only the case's own few waters, which it shares with any second metal, so it may still have too few. The etchant is met in ammonium fluoride and buffered HF. Clusters and etchants are crossed systematically, so this needn't be a workable etch, and one step's rate isn't a film's etch rate.", "cluster_smiles": "[OH][Zr:1]([O][SiH3])([O][SiH3])[O:2][SiH3]", "etchant_smiles": "[F-:3]", "numbered_atoms": "1 is the centre, 2 leaves it, and 3 or an atom like it attacks. Protons on N, O, S and halogens are free to move, so the names are of the starting forms.", "total_charge": -1, "method": {"search": "A learned potential (OrbMol-v2), with a correction for the solvent that we fitted to DFT, searched at random for the complexes, intermediates and saddles, with protons passing directly or by way of the other molecules. It kept only paths on which the named etchant breaks the named bond, though a water may bind the centre too, and which leave the cluster's other bonds whole. So an attack by another of the molecules, on another bond or on a capping group may be faster. It also left out structures with a further bridge to a metal, which can be much lower. Most of that search ran on a quicker network that we taught to copy the potential, which then refined the lowest. A second search tried more of the waters on each metal, and other ways of sharing them and their protons, at the minima and saddles of the likelier paths, and a third did so again at those that then seemed to decide the barrier. DFT converged those that seemed clearly lower, and ωB97M-V chose among them. B3LYP-D4 binds each of a metal's ligands about 10 kJ/mol more weakly than ωB97M-V. That, and its liking for H₃O⁺, were then allowed for in choosing those forms, the paths and the side wells. All structures are closed shells, so no path by way of radicals, or of the solid's own electrons and holes, was searched.", "structures_and_vibrations": "B3LYP-D4 in PySCF, in a C-PCM continuum of water with SMD's radii (but at least 2 Å for metals), then converged the lowest candidates, followed each saddle downhill to both its ends by relaxations in short steps, and gave the vibrations, by differences of its forces. Its basis is def2-SVP on H to F, and def2-TZVP on heavier atoms without the main groups' f functions, with diffuse functions on N, chalcogens and halogens. Every structure, vibration and energy here is from DFT or beyond. ", "energies": "Final energies are single points by PySCF, in the def2-TZVPD basis with density fitting, in SMD's continuum of water at 25 °C, with SMD18's radii for Br and I and at least 2 Å for each metal. Elements past Kr have def2's scalar-relativistic core potentials, and there is no other relativity, no spin–orbit coupling and no counterpoise correction. The second continuum is C-PCM, with 1.2 times the van der Waals radii (1.32 Å for H, and at least 2.4 Å for metals) and no surface tensions. The values in a vacuum are on the same structures. There most ions with two or more negative charges don't bind their last electrons, which only the basis holds in. CCSD(T) is a composite estimate of its basis limit in a vacuum, with ωB97M-V's solvation energy added: Hartree–Fock in quadruple zeta, MP2's correlation extrapolated from triple and quadruple zeta (both by PySCF), and Psi4's DLPNO-CCSD(T) less its local MP2 in triple zeta, with its normal cut-offs, but for a tight one on pairs and looser ones on triples. The bases are jun-cc-pV(n+d)Z for H, B to F and Al to Cl, cc-pwCVnZ for the d block, and aug-cc-pwCVnZ less its highest diffuse shell for the heavier p block, with core potentials from Cu on. The d block's outer cores and the heavier p block's d shells are correlated, and other cores are frozen. On 14 small reactions of ours, the local approximation was 0.014 eV (0.6% of their mean size) from canonical CCSD(T) on average, and at most 0.04 eV (3%), and bound every complex a little too weakly.", "charges_and_bond_orders": "Charges, Wiberg's bond orders (both in intrinsic atomic orbitals) and frontier levels are ωB97M-V's in SMD. Atoms are numbered by their lines in that point's own structure, and angles are in degrees.", "free_energies": "A free energy adds to each method's energy the zero-point and thermal terms of a rigid rotor and harmonic oscillator, with Grimme's free-rotor entropy for soft modes, at 1 mol/L. Each state is the lowest arrangement that was found for it, with no symmetry number or entropy of conformers, so values are for one bond. Changes of conformer and of hydrogen bonds, the moves of protons away from an intermediate's centre or within the reactants' and products' complexes, and a metal's uptake of water are all taken to be fast.", "barriers_and_rates": "The barrier is the largest rise in free energy along the path, from the separate reactants, their complex, or any intermediate that is reached before that rise's top. B3LYP-D4, with estimated thermal terms, judges which minima off the path are so reached. But where such a minimum seemed deep enough to raise the barrier, and its way in lay within about 30 kJ/mol of that top, ωB97M-V at 25 °C settles it for all methods. Every method's barrier is along the path that is lowest by ωB97M-V, which needn't be its own lowest. Rates are Eyring's, with no tunnelling or recrossing. The continuum is that of pure water at 25 °C at every temperature, which is a rough stand-in for a hot or concentrated bath, and its own entropy is counted in the energy. Bringing molecules together costs a gas's entropy here, so a barrier from the separate reactants probably grows too fast with temperature, by roughly 15 kJ/mol in 100 K, and these rates give no reliable activation energy."}, "known_errors": "These calculations missed their check against measurements, in every method. On 31 measured rates of molecules in water, ωB97M-V's barriers are 13 kJ/mol (17%) off on average, which is over a hundredfold in rate. It orders 49 of 53 clearly different pairs of molecules' rates rightly, but its differences are about as far off as the measured ones are large. Against 19 etch rates of Si, Ge and their compounds, each taken as one site's barrier, it's 27 kJ/mol (30%) off, and orders only 16 of 21 clear pairs rightly, so it doesn't predict selectivities. Its 22 activation energies are 30 kJ/mol (51%) too low on average. No molecule tested an oxidation, fluoride's attack on Si, or any bond of Si or Ge but Si–O, and nothing tested HfO₂, ZrO₂, a low-k film or any III–V compound but AlN. For metals, ωB97M-V's barriers are 15 kJ/mol (29%) too low on average for eight exchanges on dissolved Al and Ga. Against nine etch rates of metals' oxides they are 44 (54%) too low, and order only 8 of 14 clear pairs rightly. In our own tests, three new searches in place of the one, with an earlier and less thorough way of following them up, moved 102 barriers by 4 kJ/mol (6%) on average, 13 of them by over 10, and by at most 26. Converging and vibrating the structures again in a triple-zeta basis on every atom moved 21 smaller cases' barriers by 1.2 kJ/mol (1.4%) on average, and by at most 4. The forces leave out the grid's response. Adding it, on a finer grid, moved 34 structures' free energies by 0.3 kJ/mol on average (0.4% of a typical barrier), and by at most 3.", "separate_reactants": {"about": "The zero of every level is the cluster alone at 1 mol/L, and the etchant together with its waters at 1 mol/L, each in the continuum. Its metal has taken up no more water there, so the other levels include any that it then binds.", "cluster": {"centre": "Zr2", "centre's_charge": 1.85, "centre's_neighbours": [{"atoms": "Zr2–O7", "group": "O(Si), which leaves", "length_ang": 1.971, "bond_order": 0.85, "charge": -0.94, "hydrogen_bonds_accepted": 0}, {"atoms": "Zr2–O1", "group": "OH", "length_ang": 1.984, "bond_order": 0.89, "charge": -0.85, "hydrogen_bonds_accepted": 0, "angle_from_the_leaving_atom": 111}, {"atoms": "Zr2–O3", "group": "O(Si)", "length_ang": 1.972, "bond_order": 0.85, "charge": -0.94, "hydrogen_bonds_accepted": 0, "angle_from_the_leaving_atom": 108}, {"atoms": "Zr2–O5", "group": "O(Si)", "length_ang": 1.974, "bond_order": 0.86, "charge": -0.93, "hydrogen_bonds_accepted": 0, "angle_from_the_leaving_atom": 110}], "highest_filled_eV": -10.666, "lowest_empty_eV": 0.577, "imaginary_modes_counted_as_real_per_cm": ["10i"]}, "etchant_with_its_waters": {"molecules": "F⁻ + 3 H₂O", "highest_filled_eV": -11.043, "imaginary_modes_counted_as_real_per_cm": ["44i"]}}, "mechanism": "binding first: the metal takes a new group, beside its waters or in place of one, and the bond breaks afterwards", "lowest_path_found": [{"point": "the reactants' complex", "molecules": "Si₃ZrH₁₄O₆ + F⁻ + H₂O", "free_energy_at_25_C_kJ_per_mol": {"ωB97M-V": -21.7, "PBE0-D3(BJ)": -10.3, "r²SCAN-D4": -28.3, "LC-ωPBE-D3(BJ)": -14.6, "ωB97M-V in C-PCM": -51.7}, "energy_without_thermal_terms_by_ωB97M-V_kJ_per_mol": -116.3, "centre": "Zr2", "centre's_charge": 1.68, "centre's_neighbours": [{"atoms": "Zr2–O7", "group": "O(Si), which leaves", "length_ang": 2.029, "bond_order": 0.74, "charge": -0.96, "hydrogen_bonds_accepted": 0}, {"atoms": "Zr2–O1", "group": "OH₂", "length_ang": 2.318, "bond_order": 0.31, "charge": -0.73, "hydrogen_bonds_accepted": 0, "angle_from_the_leaving_atom": 173}, {"atoms": "Zr2–O3", "group": "O(Si)", "length_ang": 2.055, "bond_order": 0.67, "charge": -0.98, "hydrogen_bonds_accepted": 0, "angle_from_the_leaving_atom": 93}, {"atoms": "Zr2–O5", "group": "O(Si)", "length_ang": 2.015, "bond_order": 0.78, "charge": -0.94, "hydrogen_bonds_accepted": 0, "angle_from_the_leaving_atom": 98}, {"atoms": "Zr2–O10", "group": "OH", "length_ang": 2.028, "bond_order": 0.81, "charge": -0.9, "hydrogen_bonds_accepted": 0, "angle_from_the_leaving_atom": 99}, {"atoms": "Zr2–O11", "group": "OH₂", "length_ang": 2.316, "bond_order": 0.32, "charge": -0.74, "hydrogen_bonds_accepted": 0, "angle_from_the_leaving_atom": 90}]}, {"point": "saddle 1", "what": "Between the two ends of its descents, Zr2–F9 forms.", "unstable_mode_per_cm": "122i", "that_mode_mostly_changes": ["Zr2–F9"], "free_energy_at_25_C_kJ_per_mol": {"ωB97M-V": 7.4, "PBE0-D3(BJ)": 28.0, "r²SCAN-D4": 3.6, "LC-ωPBE-D3(BJ)": 21.2, "ωB97M-V in C-PCM": -21.4}, "energy_without_thermal_terms_by_ωB97M-V_kJ_per_mol": -87.2, "centre": "Zr2", "centre's_charge": 1.68, "centre's_neighbours": [{"atoms": "Zr2–O7", "group": "O(Si), which leaves", "length_ang": 2.016, "bond_order": 0.78, "charge": -0.94, "hydrogen_bonds_accepted": 0}, {"atoms": "Zr2–O1", "group": "OH₂", "length_ang": 2.56, "bond_order": 0.19, "charge": -0.76, "hydrogen_bonds_accepted": 0, "angle_from_the_leaving_atom": 77}, {"atoms": "Zr2–O3", "group": "O(Si)", "length_ang": 2.046, "bond_order": 0.7, "charge": -0.98, "hydrogen_bonds_accepted": 0, "angle_from_the_leaving_atom": 98}, {"atoms": "Zr2–O5", "group": "O(Si)", "length_ang": 2.021, "bond_order": 0.78, "charge": -0.94, "hydrogen_bonds_accepted": 0, "angle_from_the_leaving_atom": 89}, {"atoms": "Zr2–F9", "group": "F", "length_ang": 2.585, "bond_order": 0.18, "charge": -0.67, "hydrogen_bonds_accepted": 3, "angle_from_the_leaving_atom": 136}, {"atoms": "Zr2–O10", "group": "OH", "length_ang": 2.019, "bond_order": 0.82, "charge": -0.89, "hydrogen_bonds_accepted": 0, "angle_from_the_leaving_atom": 100}, {"atoms": "Zr2–O11", "group": "OH₂", "length_ang": 2.566, "bond_order": 0.19, "charge": -0.76, "hydrogen_bonds_accepted": 0, "angle_from_the_leaving_atom": 165}], "other_imaginary_modes_counted_as_real_per_cm": ["24i"]}, {"point": "intermediate 1", "what": "an intermediate with the bond whole, and a new group other than water on the metal", "molecules": "Si₃ZrH₁₂O₅F⁻ + 2 H₂O", "free_energy_at_25_C_kJ_per_mol": {"ωB97M-V": -56.4, "PBE0-D3(BJ)": -42.0, "r²SCAN-D4": -58.0, "LC-ωPBE-D3(BJ)": -50.1, "ωB97M-V in C-PCM": -89.9}, "energy_without_thermal_terms_by_ωB97M-V_kJ_per_mol": -146.3, "centre": "Zr2", "centre's_charge": 1.71, "centre's_neighbours": [{"atoms": "Zr2–O7", "group": "O(Si), which leaves", "length_ang": 2.025, "bond_order": 0.75, "charge": -0.95, "hydrogen_bonds_accepted": 0}, {"atoms": "Zr2–O1", "group": "OH", "length_ang": 2.096, "bond_order": 0.64, "charge": -0.87, "hydrogen_bonds_accepted": 1, "angle_from_the_leaving_atom": 99}, {"atoms": "Zr2–O3", "group": "O(Si)", "length_ang": 2.046, "bond_order": 0.68, "charge": -0.98, "hydrogen_bonds_accepted": 0, "angle_from_the_leaving_atom": 94}, {"atoms": "Zr2–O5", "group": "O(Si)", "length_ang": 2.079, "bond_order": 0.63, "charge": -1.0, "hydrogen_bonds_accepted": 0, "angle_from_the_leaving_atom": 95}, {"atoms": "Zr2–F9", "group": "F", "length_ang": 2.039, "bond_order": 0.59, "charge": -0.63, "hydrogen_bonds_accepted": 0, "angle_from_the_leaving_atom": 95}, {"atoms": "Zr2–O10", "group": "OH₂", "length_ang": 2.334, "bond_order": 0.29, "charge": -0.73, "hydrogen_bonds_accepted": 0, "angle_from_the_leaving_atom": 176}]}, {"point": "saddle 2", "what": "Between the two ends of its descents, H25 moves from O11 to O12 and H28 moves from O12 to O7.", "unstable_mode_per_cm": "613i", "that_mode_mostly_changes": ["O7–H28", "O12–H28"], "free_energy_at_25_C_kJ_per_mol": {"ωB97M-V": -15.2, "PBE0-D3(BJ)": -5.0, "r²SCAN-D4": -26.9, "LC-ωPBE-D3(BJ)": -10.7, "ωB97M-V in C-PCM": -45.7}, "energy_without_thermal_terms_by_ωB97M-V_kJ_per_mol": -99.2, "centre": "Zr2", "centre's_charge": 1.71, "centre's_neighbours": [{"atoms": "Zr2–O7", "group": "O(Si), which leaves", "length_ang": 2.26, "bond_order": 0.36, "charge": -0.95, "hydrogen_bonds_accepted": 1}, {"atoms": "Zr2–O1", "group": "OH", "length_ang": 2.03, "bond_order": 0.81, "charge": -0.88, "hydrogen_bonds_accepted": 0, "angle_from_the_leaving_atom": 176}, {"atoms": "Zr2–O3", "group": "O(Si)", "length_ang": 2.056, "bond_order": 0.67, "charge": -0.97, "hydrogen_bonds_accepted": 0, "angle_from_the_leaving_atom": 83}, {"atoms": "Zr2–O5", "group": "O(Si)", "length_ang": 2.044, "bond_order": 0.7, "charge": -0.98, "hydrogen_bonds_accepted": 0, "angle_from_the_leaving_atom": 89}, {"atoms": "Zr2–F9", "group": "F", "length_ang": 2.074, "bond_order": 0.52, "charge": -0.6, "hydrogen_bonds_accepted": 1, "angle_from_the_leaving_atom": 84}, {"atoms": "Zr2–O11", "group": "OH", "length_ang": 2.16, "bond_order": 0.52, "charge": -0.89, "hydrogen_bonds_accepted": 1, "angle_from_the_leaving_atom": 84}], "other_changing_bonds": [{"atoms": "O7–H28", "length_ang": 1.263, "bond_order": 0.36}, {"atoms": "O11–H25", "length_ang": 1.495, "bond_order": 0.21}, {"atoms": "O12–H25", "length_ang": 1.047, "bond_order": 0.62}, {"atoms": "O12–H28", "length_ang": 1.163, "bond_order": 0.47}]}, {"point": "intermediate 2", "what": "an intermediate with the bond whole, and a new group other than water on the metal", "molecules": "Si₃ZrH₁₂O₅F⁻ + 2 H₂O", "free_energy_at_25_C_kJ_per_mol": {"ωB97M-V": -27.3, "PBE0-D3(BJ)": -11.7, "r²SCAN-D4": -28.1, "LC-ωPBE-D3(BJ)": -22.0, "ωB97M-V in C-PCM": -60.0}, "energy_without_thermal_terms_by_ωB97M-V_kJ_per_mol": -117.2, "centre": "Zr2", "centre's_charge": 1.71, "centre's_neighbours": [{"atoms": "Zr2–O7", "group": "OH(Si), which leaves", "length_ang": 2.352, "bond_order": 0.27, "charge": -0.86, "hydrogen_bonds_accepted": 0}, {"atoms": "Zr2–O1", "group": "OH", "length_ang": 2.102, "bond_order": 0.62, "charge": -0.88, "hydrogen_bonds_accepted": 1, "angle_from_the_leaving_atom": 86}, {"atoms": "Zr2–O3", "group": "O(Si)", "length_ang": 2.079, "bond_order": 0.61, "charge": -0.99, "hydrogen_bonds_accepted": 0, "angle_from_the_leaving_atom": 78}, {"atoms": "Zr2–O5", "group": "O(Si)", "length_ang": 2.043, "bond_order": 0.69, "charge": -0.98, "hydrogen_bonds_accepted": 0, "angle_from_the_leaving_atom": 85}, {"atoms": "Zr2–F9", "group": "F", "length_ang": 2.039, "bond_order": 0.59, "charge": -0.63, "hydrogen_bonds_accepted": 0, "angle_from_the_leaving_atom": 85}, {"atoms": "Zr2–O10", "group": "OH", "length_ang": 2.024, "bond_order": 0.81, "charge": -0.88, "hydrogen_bonds_accepted": 0, "angle_from_the_leaving_atom": 175}], "imaginary_modes_counted_as_real_per_cm": ["50i"]}, {"point": "saddle 3", "what": "Between the two ends of its descents, Zr2–O7 breaks.", "unstable_mode_per_cm": "64i", "that_mode_mostly_changes": ["Zr2–O7"], "free_energy_at_25_C_kJ_per_mol": {"ωB97M-V": -3.0, "PBE0-D3(BJ)": 5.8, "r²SCAN-D4": -6.7, "LC-ωPBE-D3(BJ)": 2.0, "ωB97M-V in C-PCM": -23.7}, "energy_without_thermal_terms_by_ωB97M-V_kJ_per_mol": -92.1, "centre": "Zr2", "centre's_charge": 1.77, "centre's_neighbours": [{"atoms": "Zr2–O7", "group": "OH(Si), which leaves", "length_ang": 3.375, "bond_order": 0.04, "charge": -0.89, "hydrogen_bonds_accepted": 1}, {"atoms": "Zr2–O1", "group": "OH", "length_ang": 2.082, "bond_order": 0.65, "charge": -0.88, "hydrogen_bonds_accepted": 1, "angle_from_the_leaving_atom": 72}, {"atoms": "Zr2–O3", "group": "O(Si)", "length_ang": 2.032, "bond_order": 0.7, "charge": -0.97, "hydrogen_bonds_accepted": 0, "angle_from_the_leaving_atom": 68}, {"atoms": "Zr2–O5", "group": "O(Si)", "length_ang": 2.019, "bond_order": 0.76, "charge": -0.96, "hydrogen_bonds_accepted": 0, "angle_from_the_leaving_atom": 79}, {"atoms": "Zr2–F9", "group": "F", "length_ang": 2.068, "bond_order": 0.53, "charge": -0.61, "hydrogen_bonds_accepted": 1, "angle_from_the_leaving_atom": 91}, {"atoms": "Zr2–O10", "group": "OH", "length_ang": 2.0, "bond_order": 0.87, "charge": -0.86, "hydrogen_bonds_accepted": 0, "angle_from_the_leaving_atom": 176}]}, {"point": "the products' complex", "molecules": "Si₂ZrH₁₀O₅F⁻ + SiH₄O + H₂O", "free_energy_at_25_C_kJ_per_mol": {"ωB97M-V": -29.5, "PBE0-D3(BJ)": -15.4, "r²SCAN-D4": -32.5, "LC-ωPBE-D3(BJ)": -23.5, "ωB97M-V in C-PCM": -61.5}, "energy_without_thermal_terms_by_ωB97M-V_kJ_per_mol": -117.6, "centre": "Zr2", "centre's_charge": 1.72, "centre's_neighbours": [{"atoms": "Zr2–O7", "group": "OH(Si), which leaves", "length_ang": 4.054, "bond_order": 0, "charge": -0.93, "hydrogen_bonds_accepted": 1}, {"atoms": "Zr2–O1", "group": "OH", "length_ang": 2.027, "bond_order": 0.8, "charge": -0.89, "hydrogen_bonds_accepted": 0}, {"atoms": "Zr2–O3", "group": "O(Si)", "length_ang": 2.065, "bond_order": 0.66, "charge": -0.99, "hydrogen_bonds_accepted": 0}, {"atoms": "Zr2–O5", "group": "O(Si)", "length_ang": 2.041, "bond_order": 0.7, "charge": -0.98, "hydrogen_bonds_accepted": 0}, {"atoms": "Zr2–F9", "group": "F", "length_ang": 2.037, "bond_order": 0.59, "charge": -0.63, "hydrogen_bonds_accepted": 0}, {"atoms": "Zr2–O10", "group": "OH₂", "length_ang": 2.359, "bond_order": 0.28, "charge": -0.73, "hydrogen_bonds_accepted": 0}, {"atoms": "Zr2–O12", "group": "OH", "length_ang": 2.12, "bond_order": 0.57, "charge": -0.86, "hydrogen_bonds_accepted": 1}]}], "barrier": {"at_25_C_kJ_per_mol": {"ωB97M-V": 53.4, "PBE0-D3(BJ)": 47.7, "r²SCAN-D4": 51.3, "LC-ωPBE-D3(BJ)": 52.0, "ωB97M-V in C-PCM": 66.2}, "range_over_the_methods_kJ_per_mol": 18.5, "that_range_as_percent_of_ωB97M-V's_barrier": 35, "by_ωB97M-V_it_runs": "from intermediate 1 to saddle 3", "its_parts_by_ωB97M-V_kJ_per_mol": {"energy_in_a_vacuum": 52.2, "the_continuum": 2.0, "zero_point_energy": -3.5, "thermal_enthalpy": -1.7, "minus_T_times_entropy": 4.5}, "the_same_rise_by_the_structures'_B3LYP-D4_kJ_per_mol": 53.0}, "rates": [{"celsius": 25, "barrier_by_ωB97M-V_kJ_per_mol": 53.4, "log10_of_the_rate_per_second_with_1_mol_per_L_of_etchant": {"ωB97M-V": 3.4, "PBE0-D3(BJ)": 4.4, "r²SCAN-D4": 3.8, "LC-ωPBE-D3(BJ)": 3.7, "ωB97M-V in C-PCM": 1.2}}, {"celsius": 80, "barrier_by_ωB97M-V_kJ_per_mol": 54.1, "log10_of_the_rate_per_second_with_1_mol_per_L_of_etchant": {"ωB97M-V": 4.9, "PBE0-D3(BJ)": 5.7, "r²SCAN-D4": 5.2, "LC-ωPBE-D3(BJ)": 5.1, "ωB97M-V in C-PCM": 3.0}}], "another_path": {"mechanism": "binding first: the metal takes a new group, beside its waters or in place of one, and the bond breaks afterwards", "points": ["the reactants' complex", "saddle 1", "intermediate 1", {"point": "saddle 4", "what": "Between the two ends of its descents, Zr2–O10 forms and Zr2–O7 breaks.", "unstable_mode_per_cm": "64i", "that_mode_mostly_changes": ["Zr2–O7", "Zr2–O10"], "free_energy_at_25_C_kJ_per_mol": {"ωB97M-V": 17.7, "PBE0-D3(BJ)": 37.7, "r²SCAN-D4": 14.0, "LC-ωPBE-D3(BJ)": 28.9, "ωB97M-V in C-PCM": -9.8}, "energy_without_thermal_terms_by_ωB97M-V_kJ_per_mol": -83.7, "centre": "Zr2", "centre's_charge": 1.73, "centre's_neighbours": [{"atoms": "Zr2–O7", "group": "O(Si), which leaves", "length_ang": 2.691, "bond_order": 0.18, "charge": -1.04, "hydrogen_bonds_accepted": 3}, {"atoms": "Zr2–O1", "group": "OH", "length_ang": 2.029, "bond_order": 0.82, "charge": -0.87, "hydrogen_bonds_accepted": 0, "angle_from_the_leaving_atom": 135}, {"atoms": "Zr2–O3", "group": "O(Si)", "length_ang": 2.018, "bond_order": 0.79, "charge": -0.94, "hydrogen_bonds_accepted": 0, "angle_from_the_leaving_atom": 138}, {"atoms": "Zr2–O5", "group": "O(Si)", "length_ang": 2.024, "bond_order": 0.73, "charge": -0.96, "hydrogen_bonds_accepted": 0, "angle_from_the_leaving_atom": 79}, {"atoms": "Zr2–F9", "group": "F", "length_ang": 2.038, "bond_order": 0.58, "charge": -0.6, "hydrogen_bonds_accepted": 1, "angle_from_the_leaving_atom": 81}, {"atoms": "Zr2–O10", "group": "OH₂", "length_ang": 2.469, "bond_order": 0.22, "charge": -0.74, "hydrogen_bonds_accepted": 0, "angle_from_the_leaving_atom": 60}, {"atoms": "Zr2–O12", "group": "OH₂", "length_ang": 2.416, "bond_order": 0.25, "charge": -0.73, "hydrogen_bonds_accepted": 0, "angle_from_the_leaving_atom": 60}]}, "the products' complex"], "barrier_at_25_C_kJ_per_mol": {"ωB97M-V": 74.1, "PBE0-D3(BJ)": 79.7, "r²SCAN-D4": 71.9, "LC-ωPBE-D3(BJ)": 79.0, "ωB97M-V in C-PCM": 80.0}}, "net_reaction": {"about": "That bond's reaction with the neutral reagent, between separate molecules in the continuum with no explicit water, each at 1 mol/L but for water, which is pure. Against eight measured equilibria, ωB97M-V's net reactions are 28 kJ/mol (109%) too favourable for the four in which HF replaces a borate's OH, and 6 (47%) off on average for the rest. Against the NBS tables (Wagman et al., J. Phys. Chem. Ref. Data 11, Suppl. 2, 1982), ωB97M-V in SMD hydrates a lone HF 14 kJ/mol (43%) too weakly, and a water 4 kJ/mol (16%) too strongly, which by itself makes the side with HF too high.", "smiles": "F + [OH][Zr]([O][SiH3])([O][SiH3])[O][SiH3] >> O[SiH3] + [OH][Zr]([F])([O][SiH3])[O][SiH3]", "free_energy_at_25_C_kJ_per_mol": {"ωB97M-V": -35.4, "PBE0-D3(BJ)": -33.3, "r²SCAN-D4": -37.4, "LC-ωPBE-D3(BJ)": -36.5, "CCSD(T)": -30.8, "ωB97M-V in C-PCM": -28.8}, "energy_without_thermal_terms_by_ωB97M-V_kJ_per_mol": -33.1}, "other_saddles_or_held_points": {"about": "These are the structures' own B3LYP-D4 energies, with no thermal terms, above the reactants' complex. None is on the paths above.", "list": [{"between": ["intermediate 1", "an intermediate with the bond whole, and a new group other than water on the metal"], "is_a_saddle": true, "energy_kJ_per_mol": 15.6, "changing_bonds_ang": ["O–H 1.26", "O–H 1.05", "O–H 1.16", "O–H 1.50"]}, {"between": ["the reactants' complex", "intermediate 2"], "is_a_saddle": true, "energy_kJ_per_mol": 64.1, "changing_bonds_ang": ["Zr–F 3.02", "F–H 1.02", "O–H 1.39"]}, {"between": ["the reactants' complex", "an intermediate with the bond whole, and a new group other than water on the metal"], "is_a_saddle": true, "energy_kJ_per_mol": 65.6, "changing_bonds_ang": ["Zr–F 3.00", "F–H 1.02", "O–H 1.41"]}]}, "starts_in_the_search": 9421, "series": ["M(OSiH₃)₂(OH)–OSiH₃, in which what changes is the element M", "Zr(OSiH₃)₂(OH)–OSiH₃ with each etchant"], "structures_ang": {"the separate cluster": ["O -0.177 1.186 2.701", "Zr -0.096 0.355 0.902", "O -0.462 1.687 -0.505", "Si -0.640 2.580 -1.862", "O -1.450 -1.080 0.839", "Si -2.496 -2.246 0.376", "O 1.692 -0.404 0.566", "Si 3.131 -1.044 0.136", "H 0.309 1.961 3.020", "H -0.768 4.020 -1.515", "H 0.538 2.410 -2.753", "H -1.858 2.160 -2.602", "H -1.784 -3.538 0.197", "H -3.550 -2.425 1.408", "H -3.148 -1.882 -0.909", "H 2.962 -2.459 -0.288", "H 4.076 -1.004 1.283", "H 3.722 -0.279 -0.993"], "the reactants' complex": ["O 1.595 -1.285 0.071", "Zr -0.527 -0.386 -0.176", "O 0.544 1.301 -0.656", "Si 1.355 2.669 -0.353", "O -0.598 -1.201 -2.017", "Si -0.143 -1.405 -3.564", "O -2.304 0.592 -0.233", "Si -2.986 2.062 -0.367", "F -0.087 -1.588 3.463", "O -1.104 -1.996 0.915", "O -0.162 0.405 1.970", "O 2.093 -2.409 2.409", "H 1.824 -1.737 0.940", "H 0.600 3.866 -0.816", "H 2.681 2.679 -1.031", "H 1.601 2.832 1.111", "H 0.816 -0.347 -3.988", "H 0.518 -2.725 -3.757", "H -1.320 -1.346 -4.473", "H -2.407 3.022 0.614", "H -4.452 1.983 -0.116", "H -2.789 2.633 -1.728", "H 0.555 1.031 2.150", "H -0.864 -2.089 1.859", "H -0.104 -0.342 2.664", "H 2.336 -0.697 -0.141", "H 2.078 -3.376 2.360", "H 1.249 -2.149 2.889"], "saddle 1": ["O 0.247 2.384 0.642", "Zr -0.324 0.022 -0.162", "O 1.459 -0.446 0.726", "Si 2.403 -0.533 2.046", "O -0.596 -1.675 -1.225", "Si -0.469 -2.664 -2.507", "O 0.394 0.913 -1.822", "Si 1.191 1.132 -3.219", "F -0.660 0.711 2.307", "O -2.214 0.734 -0.171", "O -1.260 -1.634 1.561", "O -3.082 1.674 2.441", "H 0.052 2.097 1.564", "H 2.655 0.808 2.644", "H 3.728 -1.118 1.692", "H 1.806 -1.396 3.104", "H 0.011 -1.936 -3.714", "H -1.785 -3.276 -2.838", "H 0.490 -3.771 -2.234", "H 1.805 2.489 -3.266", "H 0.278 1.009 -4.389", "H 2.286 0.136 -3.388", "H -0.646 -2.362 1.742", "H -2.703 1.116 0.581", "H -1.102 -0.964 2.265", "H 1.199 2.565 0.614", "H -2.142 1.351 2.486", "H -3.022 2.637 2.518"], "intermediate 1": ["O -1.264 -1.394 1.648", "Zr -0.592 -1.105 -0.316", "O 0.695 0.329 0.369", "Si 1.285 1.803 0.684", "O -0.314 -0.483 -2.281", "Si 0.684 0.476 -3.124", "O 0.819 -2.555 -0.395", "Si 2.266 -3.071 -0.922", "F -2.116 -2.307 -0.941", "O -2.205 0.581 -0.371", "O -1.098 0.508 3.466", "O -2.395 2.162 1.764", "H -0.161 0.729 3.579", "H 1.512 1.990 2.146", "H 0.363 2.883 0.236", "H 2.591 2.019 -0.001", "H 0.571 1.902 -2.704", "H 2.112 0.080 -2.953", "H 0.380 0.417 -4.582", "H 3.351 -2.127 -0.533", "H 2.592 -4.403 -0.342", "H 2.289 -3.202 -2.405", "H -1.115 -0.251 2.806", "H -2.277 1.204 0.411", "H -2.165 1.140 -1.161", "H -2.028 -1.955 1.840", "H -1.897 2.983 1.637", "H -1.886 1.648 2.446"], "saddle 2": ["O -1.294 -1.927 2.226", "Zr -0.582 -0.697 0.777", "O 1.020 0.003 1.859", "Si 2.495 -0.118 2.514", "O 0.506 -2.146 -0.167", "Si 1.248 -2.564 -1.549", "O 0.152 0.783 -0.765", "Si 1.510 1.700 -0.780", "F -1.780 0.878 1.398", "O -2.918 2.672 -0.211", "O -2.166 -1.031 -0.654", "O -1.865 1.024 -2.053", "H -1.702 -1.689 3.069", "H 3.194 1.198 2.528", "H 2.422 -0.597 3.924", "H 3.356 -1.075 1.762", "H 0.327 -2.458 -2.716", "H 1.730 -3.971 -1.483", "H 2.426 -1.697 -1.829", "H 1.484 2.754 0.269", "H 2.726 0.874 -0.578", "H 1.622 2.376 -2.102", "H -3.879 2.653 -0.088", "H -2.556 2.052 0.469", "H -2.157 0.128 -1.597", "H -2.129 -1.857 -1.157", "H -2.363 1.718 -1.537", "H -0.828 1.014 -1.528"], "intermediate 2": ["O -0.373 -0.481 2.597", "Zr -0.121 -1.424 0.735", "O 0.564 -1.968 -1.151", "Si 0.156 -2.150 -2.707", "O -1.511 -0.149 -0.049", "Si -1.974 1.115 -0.950", "O 1.404 0.303 0.267", "Si 2.479 0.343 -1.012", "F 1.486 -2.380 1.548", "O -1.371 -2.996 0.991", "O -1.220 1.988 2.851", "O 0.772 2.652 1.178", "H -0.962 1.016 2.780", "H -0.658 -3.383 -2.915", "H 1.363 -2.265 -3.574", "H -0.648 -1.002 -3.214", "H -2.576 2.185 -0.105", "H -3.000 0.714 -1.953", "H -0.833 1.720 -1.692", "H 3.317 1.555 -0.824", "H 3.331 -0.862 -0.966", "H 1.789 0.447 -2.316", "H -2.087 2.059 2.425", "H -2.215 -3.116 0.535", "H 0.017 2.508 1.813", "H 0.219 -0.687 3.334", "H 1.481 3.051 1.706", "H 1.170 1.207 0.668"], "saddle 3": ["O -1.923 1.616 -0.400", "Zr -0.260 0.882 -1.414", "O 0.926 -0.768 -1.430", "Si 1.318 -2.221 -2.038", "O 0.897 1.835 -0.061", "Si 1.745 2.407 1.196", "O -0.741 -1.033 1.324", "Si 0.693 -1.664 1.844", "F -1.657 -0.223 -2.463", "O 0.153 2.004 -3.017", "O -1.883 1.185 2.199", "O -2.541 -2.021 -0.563", "H -2.792 1.332 -0.717", "H 0.258 -3.235 -1.788", "H 2.578 -2.724 -1.425", "H 1.533 -2.150 -3.511", "H 1.934 3.880 1.080", "H 1.047 2.142 2.486", "H 3.094 1.782 1.272", "H 0.614 -2.023 3.285", "H 0.936 -2.888 1.049", "H 1.821 -0.717 1.668", "H -1.127 -0.218 1.757", "H 0.785 2.736 -2.994", "H -1.253 1.791 2.619", "H -1.925 1.465 1.235", "H -2.315 -1.450 -1.326", "H -1.916 -1.721 0.132"], "the products' complex": ["O 1.570 1.226 2.754", "Zr -0.050 0.527 1.755", "O -0.244 -1.285 2.725", "Si -0.087 -2.896 2.673", "O 0.993 -0.307 0.212", "Si 1.324 -1.429 -0.909", "O -0.324 1.993 -2.015", "Si 1.089 2.281 -2.809", "F -1.338 1.379 3.083", "O -1.998 -0.265 0.687", "O -1.937 -0.167 -1.979", "O -0.418 2.196 0.499", "H 2.485 1.091 2.471", "H -1.149 -3.521 1.833", "H 1.227 -3.307 2.100", "H -0.187 -3.490 4.036", "H 2.695 -1.981 -0.722", "H 0.367 -2.569 -0.841", "H 1.256 -0.870 -2.286", "H 1.061 1.528 -4.086", "H 2.263 1.857 -2.004", "H 1.242 3.729 -3.117", "H -2.019 -0.249 -0.313", "H -2.271 -1.158 0.947", "H -2.788 0.079 -2.373", "H -1.350 0.622 -2.112", "H -1.052 2.872 0.776", "H -0.357 2.114 -0.985"], "saddle 4": ["O 1.429 1.050 2.487", "Zr 0.180 0.652 0.938", "O -1.104 -0.127 2.286", "Si -2.080 -1.313 2.822", "O 0.955 -1.122 0.347", "Si 1.100 -2.710 0.038", "O 0.305 0.984 -1.730", "Si 0.897 -0.033 -2.843", "F -0.757 2.457 0.811", "O -1.749 0.012 -0.462", "O -0.963 3.339 -1.836", "O 1.969 1.955 -0.031", "H 1.218 0.727 3.375", "H -2.071 -1.369 4.309", "H -3.486 -1.093 2.384", "H -1.644 -2.642 2.310", "H 2.178 -2.964 -0.957", "H 1.444 -3.462 1.277", "H -0.163 -3.282 -0.502", "H 0.215 -1.362 -2.829", "H 2.355 -0.295 -2.656", "H 0.736 0.512 -4.226", "H -2.563 0.509 -0.287", "H -1.337 0.412 -1.265", "H -0.480 2.480 -1.964", "H -1.066 3.339 -0.867", "H 1.631 1.791 -0.950", "H 2.850 1.553 0.021"]}, "run_times": ["search by a learned potential (OrbMol-v2) plus a model of solvation (28 atoms): 900 s on 32 vCPUs (AMD EPYC).", "convergence of saddles, with the descents to their ends, by B3LYP-D4 in C-PCM water, in PySCF, 10 runs (28 atoms): 829 to 3,183 s each on 16 vCPUs (AMD EPYC, Intel Xeon).", "relaxation of the lowest candidates by B3LYP-D4 in C-PCM water, in PySCF, 4 runs (28 atoms): 715 to 951 s each on 16 vCPUs (AMD EPYC).", "search by a learned potential (OrbMol-v2) plus a model of solvation, 6 runs (10 to 28 atoms): 97 to 2,382 s each on 16 vCPUs (AMD EPYC, Intel Xeon).", "vibrations by B3LYP-D4 in C-PCM water, in PySCF, 9 runs (28 atoms): 630 to 887 s each on 32 vCPUs (AMD EPYC, Intel Xeon).", "def2-TZVPD single points in PySCF, in four functionals in SMD water, and in ωB97M-V also in C-PCM and a vacuum, 10 runs (28 atoms): 613 to 915 s each on 8 vCPUs (AMD EPYC, Intel Xeon).", "relaxation of the lowest candidates by B3LYP-D4 in C-PCM water, in PySCF, 2 runs (14 to 18 atoms): 261 to 370 s each on 8 vCPUs (AMD EPYC, Intel Xeon).", "vibrations by B3LYP-D4 in C-PCM water, in PySCF, 2 runs (14 to 18 atoms): 184 to 280 s each on 16 vCPUs (AMD EPYC).", "relaxation of the lowest candidates by B3LYP-D4 in C-PCM water, in PySCF, 3 runs (2 to 10 atoms): 12 to 149 s each on 4 vCPUs (AMD EPYC, Intel Xeon).", "vibrations by B3LYP-D4 in C-PCM water, in PySCF, 3 runs (2 to 10 atoms): 7 to 75 s each on 4 vCPUs (AMD EPYC, Intel Xeon).", "search by a learned potential (OrbMol-v2) plus a model of solvation, 2 runs (2 to 6 atoms): 11 to 18 s each on 4 vCPUs (AMD EPYC).", "def2-TZVPD single points in PySCF, in four functionals in SMD water, and in ωB97M-V also in C-PCM and a vacuum, 5 runs (2 to 18 atoms): 11 to 545 s each on 4 vCPUs (AMD EPYC, Intel Xeon)."]}